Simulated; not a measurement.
{"formula": "BaTeO3", "space_group": "P2_1/c", "property": "refractive index and optical absorption", "method": {"name": "r²SCAN by independent particles, moved to HSE06's gap, without excitons, local fields, phonons or spin–orbit coupling", "program": "dft", "known_error": "In our tests on 54 crystals with direct gaps over 1.2 eV, it missed the refractive index measured below the gap by 3% on average, while Abbe numbers were about a quarter too high, and absorption near the edge was often only half the measured."}, "notes": ["Local fields, which are strong in a molecule or a molecular ion, would lower the index most along its bonds, and can halve the birefringence. If p, d or f levels of Te form a band edge, spin–orbit coupling mixes them, which can brighten a weak or forbidden transition, though not one that parity forbids.", "Coordinates of k are in the reciprocal axes of the conventional cell.", "The remaining notes are on the crystal's structure and ground state.", "The gap in r²SCAN is typically 20 to 30% too narrow, by our tests."], "values": {"refractive_index_at_long_wavelengths": 1.87, "electronic_permittivity": 3.48, "refractive_index_at_589_nm": 1.9, "refractive_index_at_589_nm_by_polarisation": {"at 12° from a": 1.83, "along b": 1.92, "at 25° from c": 1.96}, "birefringence_at_long_wavelengths": 0.115, "birefringence_at_589_nm": 0.127, "abbe_number": 32, "onset_of_direct_absorption_at_1_per_μm_eV": 5.22, "onset_above_band_gap_eV": 0.05, "onset_of_direct_absorption_at_10_per_μm_eV": 5.36, "direct_absorption_at_589_nm_per_μm": 0, "efficiency_of_an_ideal_solar_cell_0.5_μm_thick_by_direct_absorption_percent": 0.0}, "structure": {"cell": {"a": 7.158, "b": 7.575, "c": 9.009, "beta": 126.49}, "sites": [["Ba", "4e", 0.1416, 0.1344, 0.3697], ["Te", "4e", 0.367, 0.6689, 0.6061], ["O", "4e", 0.1021, 0.6863, 0.9868], ["O", "4e", 0.228, 0.0228, 0.9471], ["O", "4e", 0.3859, 0.5958, 0.8125]], "relaxed_in": "r²SCAN", "starting_structure": "a calculated one from the Alexandria database"}, "ground_state": {"method": "r²SCAN", "program": "dft", "energy_above_hull_meV_per_atom": 7, "magnetic_order": "none"}, "notes_on_the_results": {"notes": ["Every transition is moved up by 0.86 eV, which makes the least direct gap 5.17 eV, as in HSE06. That is also its band gap.", "The transition across r²SCAN's least direct gap, at the zone-boundary point k = (0.5, 0, 0), is weak: its Kane energy 2|p|²/m is 0.07 eV, as a mean over polarisations. The first transition at that point whose mean Kane energy is 1 eV or more lies 0.06 eV higher.", "The polarisations' onsets lie close together: their spread, from where one reaches 1 per μm to where all do, is 0.07 eV.", "Up to 12 eV, the mean ε₂, smoothed by 0.1 eV, has peaks of 5.1 at 6.5 eV, 4.3 at 9.4 eV and 4.3 at 10.2 eV.", "The onsets share the error of HSE06's gap. In our tests on crystals other than halides to which it gave 4 to 6 eV, HSE06 missed 14 measured band gaps by 0.4 eV on average, nearly always too narrow, and 28 edges of absorption by as much, either way.", "The remaining notes are on the crystal's structure and ground state.", "The crystal lies 7 meV per atom above another structure of this formula, a measured one (COD 1524714) in space group P2_1/m."]}, "run_times": {"this_property": ["HSE06 single point with band energies (20 atoms, 18 k-points, bands at 7 k-points): 19 s on 16 vCPUs (AMD EPYC).", "r²SCAN single point with independent-particle optics (20 atoms, 40 k-points, 184 bands, k·p interpolation between the k-points): 1.7 min on 4 vCPUs (AMD EPYC).", "r²SCAN single point with independent-particle optics (20 atoms, 40 k-points, 1 k-point for the optics, 61 empty bands): 37 s on 4 vCPUs (AMD EPYC).", "Together these used 14 vCPU-minutes."]}}